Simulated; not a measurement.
{"formula": "Sr2Mg3AgSn4", "space_group": "P-4m2", "property": "relaxed structure and formation energy", "method": {"name": "r²SCAN", "program": "dft", "known_error": "On alloys and other crystals with few anions or none in our tests, it missed measured formation enthalpies by 0.05 eV per atom and volumes by 1.5% on average. Its competing phases and elements may have used any of our builds. Put on one zero, their energies agreed within 0.13 meV per atom in nine of ten, but about one magnetic run in fifty ended in another state."}, "notes": ["A learned potential took the relaxation's first steps, and DFT finished it. No distortion of lower symmetry was looked for, except any that an order of spins or orbitals brings, so the crystal may be unstable against one.", "The values with spin–orbit coupling rest on a further run, with no atom moved. All the others leave it out.", "The hull is built from a list of measured and predicted phases of these elements, in the same method. Most of those were relaxed by a learned potential and then loosely by DFT, which in a few left the potential's cell as it was.", "In our tests the cohesive energies of 22 transition metals missed by 0.4 eV per atom on average, and a compound carries its elements' errors in proportion.", "The states at the Fermi level are averaged over about 0.1 eV.", "A label such as Mg1 counts that element's sites, in the structure's order.", "The formation energy is relative to fcc Sr (ferromagnetic in r²SCAN, unlike the real metal; the moments lower that metal by about 8 meV per Sr atom), hcp Mg, fcc Ag and grey Sn.", "Our list of phases has no other structure of this formula, so none was compared.", "r²SCAN puts grey tin, the reference for Sn, about 0.1 eV per atom too far below white tin, the metal (against the real difference in Mehl et al., arXiv:2010.07168). So a metal's formation energy can be about 0.1 eV too high for each Sn atom, as our fit to measured intermetallics also finds, with a wide scatter. That changes its energy above the hull only where elemental Sn is a competing phase."], "values": {"formation_energy_eV_per_atom": -0.429, "energy_above_hull_meV_per_atom": 57, "cohesive_energy_eV_per_atom": 2.89, "band_gap_eV": 0.0, "states_at_fermi_level_per_eV_per_atom": 0.28, "unenhanced_sommerfeld_coefficient_mJ_per_K2_per_mol_of_atoms": 0.66, "density_g_per_cm3": 5.05, "volume_Å3_per_atom": 27.31, "magnetic_order": "none", "formation_energy_with_spin_orbit_eV_per_atom": -0.43, "band_gap_with_spin_orbit_eV": 0.0, "states_at_fermi_level_with_spin_orbit_per_eV_per_atom": 0.28, "dimensions_of_bonding": 3, "is_polar": false, "nearest_neighbours_Å": {"Mg–Sn": 2.76, "Ag–Sn": 2.88, "Sr–Sn": 3.56}, "neighbours": {"Sr": "8 Sn (4 at 3.56 and 4 at 4.00 Å), 6 Mg (4 at 3.65 and 2 at 3.76 Å) and 2 Ag at 3.76 Å [1 more Sn at 4.59 Å]", "Mg1": "4 Sn at 2.88 Å, 4 Ag at 3.33 Å and 4 Sr at 3.76 Å", "Mg2": "5 Sn (1 at 2.76 and 4 at 2.92 Å) and 4 Sr at 3.65 Å", "Ag": "4 Sn at 2.88 Å, 4 Mg at 3.33 Å and 4 Sr at 3.76 Å", "Sn1 and Sn2": "4 Mg at 2.92 Å, 4 Sn at 3.33 Å and 4 Sr at 4.00 Å [distorted cuboctahedron]", "Sn3": "3 Mg (1 at 2.76 and 2 at 2.88 Å), 2 Ag at 2.88 Å and 4 Sr at 3.56 Å"}, "lowest_mixture_of_other_formulas": [{"formula": "SrMg2Sn2", "space_group": "I4/mmm", "share_of_atoms": 0.5, "formation_energy_eV_per_atom": -0.506, "structure_is_from": "OQMD"}, {"formula": "SrMgAgSn2", "space_group": "I-4m2", "share_of_atoms": 0.5, "formation_energy_eV_per_atom": -0.467, "structure_is_from": "OQMD"}], "energy_above_that_mixture_meV_per_atom": 57}, "structure": {"cell": {"a": 4.707, "c": 12.326}, "sites": [["Sr", "2g", 0, 0.5, 0.2375], ["Mg", "1a", 0, 0, 0], ["Mg", "2g", 0, 0.5, 0.6407], ["Ag", "1b", 0.5, 0.5, 0], ["Sn", "1c", 0.5, 0.5, 0.5], ["Sn", "1d", 0, 0, 0.5], ["Sn", "2g", 0, 0.5, 0.8648]], "relaxed_in": "r²SCAN", "before_relaxation": {"source": "a calculated one from the Alexandria database", "space_group": "P-4m2", "cell": {"a": 4.715, "c": 12.474}, "sites": [["Sr", "2g", 0, 0.5, 0.2365], ["Mg", "1a", 0, 0, 0], ["Mg", "2g", 0, 0.5, 0.6418], ["Ag", "1b", 0.5, 0.5, 0], ["Sn", "1c", 0.5, 0.5, 0.5], ["Sn", "1d", 0, 0, 0.5], ["Sn", "2g", 0, 0.5, 0.8643]]}}, "notes_on_the_results": {"notes": ["No moments survive from a start with parallel spins."]}, "run_times": {"relaxation_and_ground_state": ["The learned potential PET-MAD, first guess at the structure, which DFT may not use (10 atoms): 12 s on 4 vCPUs (Intel Xeon).", "r²SCAN single point, 4 runs (10 atoms): from 14 s (128 k-points, light settings) to 24 s (324 k-points) on 4 vCPUs (AMD EPYC), summing to 78 s.", "r²SCAN relaxation (10 atoms, 128 k-points, 5 steps): 33 s on 4 vCPUs (AMD EPYC).", "r²SCAN single point with band energies (10 atoms, 196 k-points, bands at 104 k-points): 17 s on 16 vCPUs (AMD EPYC).", "r²SCAN single point with density of states (10 atoms, 72 k-points, 576-point k-mesh for the density of states): 29 s on 4 vCPUs (AMD EPYC).", "r²SCAN+SOC single point with density of states (10 atoms, 72 k-points, 576-point k-mesh for the density of states): 27 s on 16 vCPUs (AMD EPYC).", "Together these used 22 vCPU-minutes."]}}